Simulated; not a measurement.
{"material": "amorphous Al₀.₈Y₀.₂O₁.₅ on GaAs", "family": "amorphous insulators on silicon, germanium and other cubic channels", "design": {"channel": "GaAs", "host": "Al", "guest": "Y", "share": 0.2, "nitrogen": 0}, "what": "one periodic stack of amorphous Al₀.₈Y₀.₂O₁.₅ and GaAs(001), with two interfaces", "formula": "Al48Ga48Y12As40O102", "method": "A stack is periodic, with two abrupt interfaces on GaAs(001), and has no native oxide, interlayer, hydrogen or fixed charge. Both of the channel's faces end in Ga. The insulator has just enough extra anions to take the electrons of the faces' cut bonds. The insulator was melted and quenched between the faces by the learned potential PET-MAD, with every mass set to 25 u, under restraints that keep the channel whole, its back bonds free of anions, the anions apart and the film unpolarised. Then r²SCAN relaxed it for up to about eight steps at one k-point, with the channel's inner planes held, and lined up the two sides by the potentials at their atoms. The insulator's edges are medians over 6 cells of the glass alone, which PET-MAD quenched and r²SCAN relaxed. They are from PBE0 with 1/ε∞ of exact exchange, in one snapshot of PET-MAD's zero-point and 300 K vibrations. The channel's edges are HSE06's at r²SCAN's lattice, with the valence edge raised as spin–orbit coupling raises r²SCAN's. The code is our DFT code, but for the channel's lattice and spin–orbit shift and the glass's ε∞, which are VASP's.", "check_against_measurements": {"summary": "This method failed its check, against internal photoemission from one group on 12 channels and photoemission from seven groups on silicon. Between channels, a change in the insulator's conduction edge over the channel's valence edge was 0.68 eV off (root mean square), where 0.5 was allowed and predicting no change gives 0.70. A change of insulator was 0.69 eV off for electrons, against 0.64, and 0.87 for holes, against 0.92. Without silica, both were about twice as far off as predicting no change. Against internal photoemission, the conduction edges of insulators other than silica lay 0.5 eV too low on silicon, on average, and 0.5 eV too high on germanium. Barriers for holes were 0.7 eV too high on average, and Al₂O₃'s and HfO₂'s on silicon 0.9 to 2.3 eV too high. Nine of the alloy channels weren't compared, SiGe among them. The channel's gap, which the barrier for electrons subtracts, is unchecked, as are the density, the permittivity and the bonds.", "properties": {}}, "caveats": ["The potential feels no long-range field, and it sets where the ions near the interface end up, and so the interface's dipole. Melting eight pairs again in r²SCAN moved their mean barriers by up to 0.7 eV, and the standard errors leave that out.", "A stack has a gap if r²SCAN gives it over 0.3 eV at its one k-point. The others are averaged in, and the mean is unsound if they are the majority.", "By our own rule, a cell is partly crystallised if its cations' strongest Bragg peak is over half a perfect crystal's. Glassy ones have 0.15 to 0.4 of it, and some lie between.", "The hybrid's gaps of these glasses can miss those of real films by about 2 eV either way. Silica's is 9.9 eV against a measured 8.9 (Afanas'ev and Stesmans, 2000)."], "against_photoemission": "This very pair wasn't compared. In the check's Al₂O₃ on GaAs, the insulator's conduction edge over the channel's valence edge is 0.12 eV below one group's measured value, and the barrier for holes is 1.19 eV above what follows from that group's gap of the insulator. This design may miss by another amount.", "this_stack": {"electron_barrier_ev": 2.29, "hole_barrier_ev": 3.37, "r2scan_gap_at_one_k_point_ev": 1.682}, "mean_of_all_stacks": {"electron_barrier_ev": 2.102, "hole_barrier_ev": 3.559, "percent_with_a_gap": 100.0}, "partly_crystallised": false, "strongest_bragg_peak_of_the_cations": 0.241, "mean_atom_of_the_channel_faces": {"bonds_to_insulator_anions": 1.938, "bonds_to_insulator_cations": 0.125, "bonds_along_the_face": 0.0, "share_with_under_four_bonds": 0.125}, "largest_force_left_ev_angstrom": 0.864, "quench_ps": 13.8, "structure_from_learned_potential": {"lattice_angstrom": [[11.336, 0.0, 0.0], [0.0, 11.336, 0.0], [0.0, 0.0, 32.294]], "sites_fractional": [["Ga", 0.041, 0.0337, 0.429], ["Ga", 0.22, 0.2471, 0.4371], ["Ga", 0.0508, 0.5452, 0.4441], ["Ga", 0.2662, 0.7553, 0.43], ["Ga", 0.5116, 0.0175, 0.4404], ["Ga", 0.7343, 0.2398, 0.4429], ["Ga", 0.5314, 0.479, 0.4607], ["Ga", 0.7639, 0.763, 0.4319], ["As", 0.1241, 0.3918, 0.394], ["As", 0.3727, 0.1329, 0.3982], ["As", 0.1259, 0.8736, 0.3911], ["As", 0.3958, 0.6167, 0.3971], ["As", 0.6263, 0.3809, 0.3991], ["As", 0.875, 0.1318, 0.3976], ["As", 0.6231, 0.8815, 0.3949], ["As", 0.8912, 0.6289, 0.396], ["Ga", 0.0001, 0.2574, 0.3513], ["Ga", 0.2561, 0.0054, 0.3511], ["Ga", 0.9995, 0.7523, 0.3484], ["Ga", 0.2614, 0.5088, 0.3514], ["Ga", 0.5011, 0.2547, 0.3534], ["Ga", 0.7532, 0.0034, 0.3512], ["Ga", 0.4987, 0.7477, 0.351], ["Ga", 0.7531, 0.5016, 0.3531], ["As", 0.125, 0.125, 0.3072], ["As", 0.375, 0.375, 0.3072], ["As", 0.125, 0.625, 0.3072], ["As", 0.375, 0.875, 0.3072], ["As", 0.625, 0.125, 0.3072], ["As", 0.875, 0.375, 0.3072], ["As", 0.625, 0.625, 0.3072], ["As", 0.875, 0.875, 0.3072], ["Ga", 0.0, 0.0, 0.2633], ["Ga", 0.25, 0.25, 0.2633], ["Ga", 0.0, 0.5, 0.2633], ["Ga", 0.25, 0.75, 0.2633], ["Ga", 0.5, 0.0, 0.2633], ["Ga", 0.75, 0.25, 0.2633], ["Ga", 0.5, 0.5, 0.2633], ["Ga", 0.75, 0.75, 0.2633], ["As", 0.125, 0.375, 0.2194], ["As", 0.375, 0.125, 0.2194], ["As", 0.125, 0.875, 0.2194], ["As", 0.375, 0.625, 0.2194], ["As", 0.625, 0.375, 0.2194], ["As", 0.875, 0.125, 0.2194], ["As", 0.625, 0.875, 0.2194], ["As", 0.875, 0.625, 0.2194], ["Ga", 0.0, 0.25, 0.1755], ["Ga", 0.25, 0.0, 0.1755], ["Ga", 0.0, 0.75, 0.1755], ["Ga", 0.25, 0.5, 0.1755], ["Ga", 0.5, 0.25, 0.1755], ["Ga", 0.75, 0.0, 0.1755], ["Ga", 0.5, 0.75, 0.1755], ["Ga", 0.75, 0.5, 0.1755], ["As", 0.125, 0.125, 0.1316], ["As", 0.375, 0.375, 0.1316], ["As", 0.125, 0.625, 0.1316], ["As", 0.375, 0.875, 0.1316], ["As", 0.625, 0.125, 0.1316], ["As", 0.875, 0.375, 0.1316], ["As", 0.625, 0.625, 0.1316], ["As", 0.875, 0.875, 0.1316], ["Ga", 0.9943, 0.0063, 0.0902], ["Ga", 0.2582, 0.2549, 0.0849], ["Ga", 0.9961, 0.5049, 0.0868], ["Ga", 0.2463, 0.758, 0.0869], ["Ga", 0.4989, 0.0038, 0.0857], ["Ga", 0.7447, 0.2548, 0.0869], ["Ga", 0.4914, 0.5029, 0.0854], ["Ga", 0.7529, 0.7476, 0.0884], ["As", 0.1368, 0.4017, 0.0432], ["As", 0.3914, 0.1372, 0.0393], ["As", 0.1169, 0.891, 0.0467], ["As", 0.37, 0.6397, 0.0392], ["As", 0.625, 0.3831, 0.0427], ["As", 0.8799, 0.1337, 0.0427], ["As", 0.6393, 0.8765, 0.043], ["As", 0.8719, 0.6314, 0.0409], ["Ga", 0.0287, 0.2531, 0.0074], ["Ga", 0.2355, 0.0286, 0.0056], ["Ga", 0.9944, 0.7715, 0.0009], ["Ga", 0.2094, 0.5659, 0.9925], ["Ga", 0.5068, 0.2858, 0.9896], ["Ga", 0.7905, 0.9806, 1.0], ["Ga", 0.5363, 0.7291, 0.0008], ["Ga", 0.7334, 0.5167, 0.997], ["O", 0.2362, 0.7672, 0.6119], ["Y", 0.2428, 0.0181, 0.7518], ["O", 0.1727, 0.6507, 0.4655], ["O", 0.1756, 0.2471, 0.6019], ["Al", 0.1827, 0.2536, 0.7133], ["Al", 0.5187, 0.4842, 0.8204], ["O", 0.9085, 0.9849, 0.8726], ["O", 0.3113, 0.6736, 0.7582], ["Al", 0.3217, 0.6653, 0.6365], ["Y", 0.1794, 0.1754, 0.5335], ["O", 0.7647, 0.0704, 0.5225], ["O", 0.519, 0.9939, 0.8233], ["O", 0.0726, 0.4556, 0.5946], ["O", 0.247, 0.5399, 0.9373], ["Y", 0.3516, 0.9328, 0.6058], ["O", 0.112, 0.7572, 0.5413], ["O", 0.9478, 0.0569, 0.6996], ["Y", 0.8127, 0.9386, 0.7268], ["O", 0.1389, 0.1457, 0.9805], ["O", 0.3252, 0.8819, 0.4578], ["O", 0.0996, 0.6796, 0.9721], ["O", 0.3606, 0.7613, 0.5304], ["Al", 0.2416, 0.1703, 0.6435], ["Al", 0.5337, 0.3212, 0.885], ["Al", 0.1048, 0.8255, 0.5927], ["O", 0.5443, 0.7194, 0.7267], ["Al", 0.7408, 0.5233, 0.6627], ["O", 0.9668, 0.5048, 0.49], ["Al", 0.0181, 0.9289, 0.8324], ["O", 0.6138, 0.7998, 0.7961], ["O", 0.601, 0.6993, 0.5446], ["Al", 0.5821, 0.4548, 0.7325], ["O", 0.6984, 0.0392, 0.9554], ["Y", 0.1354, 0.6829, 0.9015], ["Y", 0.7115, 0.9475, 0.8303], ["O", 0.2825, 0.924, 0.9685], ["Al", 0.3347, 0.415, 0.9308], ["O", 0.5405, 0.3337, 0.6305], ["O", 0.3216, 0.1976, 0.7452], ["O", 0.1788, 0.0944, 0.6875], ["O", 0.1142, 0.9582, 0.6225], ["O", 0.2321, 0.535, 0.5409], ["O", 0.4099, 0.7655, 0.6717], ["Al", 0.961, 0.2046, 0.7161], ["O", 0.305, 0.8014, 0.8942], ["Al", 0.2251, 0.4119, 0.5891], ["O", 0.2182, 0.3299, 0.4858], ["O", 0.6843, 0.5291, 0.4801], ["O", 0.6005, 0.541, 0.7791], ["O", 0.0812, 0.199, 0.753], ["O", 0.4635, 0.4504, 0.9028], ["O", 0.9411, 0.4802, 0.8902], ["O", 0.0196, 0.3187, 0.9531], ["Al", 0.4907, 0.4804, 0.6152], ["O", 0.5844, 0.3011, 0.7346], ["O", 0.0608, 0.6691, 0.7594], ["Al", 0.4757, 0.0741, 0.8664], ["O", 0.1883, 0.6158, 0.8347], ["O", 0.2974, 0.2955, 0.6722], ["Y", 0.9977, 0.5983, 0.5578], ["Al", 0.8437, 0.1934, 0.5359], ["O", 0.3273, 0.3339, 0.5542], ["O", 0.5131, 0.8069, 0.948], ["O", 0.7951, 0.2578, 0.5821], ["O", 0.2926, 0.0019, 0.5437], ["O", 0.3986, 0.4228, 0.7965], ["O", 0.4428, 0.4981, 0.7057], ["Al", 0.3198, 0.4325, 0.507], ["Al", 0.6911, 0.2789, 0.622], ["O", 0.5566, 0.1918, 0.5484], ["O", 0.7876, 0.4185, 0.9588], ["Al", 0.66, 0.6764, 0.7599], ["O", 0.3086, 0.044, 0.8648], ["O", 0.929, 0.632, 0.821], ["O", 0.8931, 0.8807, 0.967], ["O", 0.9959, 0.2, 0.5471], ["Al", 0.8958, 0.3761, 0.9257], ["Al", 0.6548, 0.9857, 0.6383], ["O", 0.1468, 0.9831, 0.8087], ["O", 0.8434, 0.2696, 0.7387], ["O", 0.252, 0.2939, 0.9102], ["Al", 0.3764, 0.885, 0.9312], ["O", 0.4257, 0.9294, 0.7436], ["Y", 0.6273, 0.7319, 0.6122], ["Al", 0.2958, 0.4516, 0.6885], ["Al", 0.616, 0.0904, 0.5142], ["Y", 0.5577, 0.6296, 0.9027], ["O", 0.0419, 0.4207, 0.7964], ["O", 0.4147, 0.5652, 0.4935], ["O", 0.9762, 0.7469, 0.6017], ["O", 0.25, 0.6163, 0.6869], ["O", 0.6119, 0.3701, 0.8415], ["O", 0.7977, 0.7395, 0.7477], ["O", 0.1671, 0.8673, 0.7136], ["Al", 0.5045, 0.8566, 0.7044], ["O", 0.9295, 0.2024, 0.8247], ["O", 0.93, 0.7246, 0.8999], ["O", 0.7152, 0.8603, 0.8989], ["Al", 0.6109, 0.9278, 0.9303], ["Al", 0.246, 0.9045, 0.8516], ["Y", 0.7277, 0.242, 0.7845], ["O", 0.223, 0.3995, 0.7345], ["O", 0.8038, 0.3029, 0.4929], ["Al", 0.0534, 0.2723, 0.8011], ["Al", 0.476, 0.8762, 0.7931], ["O", 0.6035, 0.5564, 0.639], ["O", 0.5127, 0.4686, 0.5608], ["O", 0.3767, 0.3687, 0.9793], ["Al", 0.2997, 0.3261, 0.7778], ["O", 0.4543, 0.6173, 0.8414], ["O", 0.7127, 0.6058, 0.8734], ["Al", 0.3692, 0.9081, 0.5083], ["O", 0.3745, 0.0937, 0.6392], ["Al", 0.0676, 0.9592, 0.6779], ["O", 0.7984, 0.6555, 0.6431], ["Al", 0.8199, 0.4567, 0.4997], ["Al", 0.9411, 0.1449, 0.8741], ["Al", 0.9226, 0.7291, 0.7781], ["O", 0.766, 0.8839, 0.6249], ["O", 0.7815, 0.7616, 0.486], ["O", 0.739, 0.0522, 0.7761], ["O", 0.6479, 0.1056, 0.8734], ["O", 0.9168, 0.8771, 0.7957], ["Al", 0.1801, 0.7166, 0.728], ["O", 0.5388, 0.913, 0.6114], ["Y", 0.9712, 0.303, 0.6154], ["Al", 0.228, 0.6809, 0.518], ["O", 0.1044, 0.846, 0.8661], ["Al", 0.7017, 0.1637, 0.9202], ["O", 0.4584, 0.3528, 0.4886], ["O", 0.4279, 0.2225, 0.8653], ["O", 0.5082, 0.9784, 0.498], ["Al", 0.7161, 0.6526, 0.5148], ["O", 0.5855, 0.2592, 0.935], ["O", 0.4801, 0.9942, 0.9139], ["O", 0.7922, 0.3843, 0.6452], ["Al", 0.8786, 0.7852, 0.6411], ["O", 0.6562, 0.1395, 0.6457], ["O", 0.6211, 0.6149, 0.9723], ["O", 0.2089, 0.2606, 0.8187], ["O", 0.0475, 0.2829, 0.6786], ["O", 0.1304, 0.1235, 0.4627], ["Al", 0.4084, 0.6496, 0.7157], ["O", 0.0907, 0.1543, 0.8882], ["O", 0.6302, 0.9367, 0.6912], ["O", 0.4382, 0.6487, 0.5991], ["Al", 0.4607, 0.6302, 0.5438], ["Al", 0.1307, 0.2258, 0.9337], ["O", 0.6186, 0.1367, 0.4598], ["O", 0.3202, 0.4858, 0.6291], ["Al", 0.8646, 0.6031, 0.8718], ["Y", 0.4894, 0.212, 0.6824], ["O", 0.812, 0.5573, 0.5434], ["Al", 0.2649, 0.1971, 0.8648], ["Al", 0.0672, 0.5638, 0.8045], ["O", 0.9522, 0.845, 0.6829], ["O", 0.3402, 0.8271, 0.8151], ["Al", 0.4854, 0.3215, 0.5426], ["Al", 0.326, 0.6666, 0.8152], ["O", 0.7038, 0.5321, 0.7143], ["Al", 0.8685, 0.8602, 0.9115], ["O", 0.844, 0.2233, 0.9087]]}, "structure_after_r2scan": {"lattice_angstrom": [[11.336, 0.0, 0.0], [0.0, 11.336, 0.0], [0.0, 0.0, 32.294]], "sites_fractional": [["Ga", 0.0401, 0.0288, 0.4287], ["Ga", 0.2209, 0.2432, 0.4391], ["Ga", 0.0523, 0.5416, 0.4444], ["Ga", 0.2622, 0.7539, 0.4266], ["Ga", 0.51, 0.0128, 0.4397], ["Ga", 0.7351, 0.2289, 0.4439], ["Ga", 0.5388, 0.4492, 0.4706], ["Ga", 0.7613, 0.7548, 0.4341], ["As", 0.1271, 0.3882, 0.3952], ["As", 0.3711, 0.1298, 0.3984], ["As", 0.1223, 0.8728, 0.3892], ["As", 0.3931, 0.614, 0.3964], ["As", 0.6234, 0.3749, 0.4026], ["As", 0.8751, 0.1284, 0.3973], ["As", 0.6237, 0.8762, 0.3957], ["As", 0.8899, 0.6241, 0.3968], ["Ga", 0.0013, 0.2575, 0.3518], ["Ga", 0.255, 0.0047, 0.3507], ["Ga", 0.9955, 0.7483, 0.3483], ["Ga", 0.26, 0.5077, 0.3513], ["Ga", 0.5001, 0.2533, 0.3541], ["Ga", 0.7517, 0.0001, 0.3515], ["Ga", 0.4961, 0.7452, 0.351], ["Ga", 0.7494, 0.4987, 0.3546], ["As", 0.125, 0.125, 0.3072], ["As", 0.375, 0.375, 0.3072], ["As", 0.125, 0.625, 0.3072], ["As", 0.375, 0.875, 0.3072], ["As", 0.625, 0.125, 0.3072], ["As", 0.875, 0.375, 0.3072], ["As", 0.625, 0.625, 0.3072], ["As", 0.875, 0.875, 0.3072], ["Ga", 0.0, 0.0, 0.2633], ["Ga", 0.25, 0.25, 0.2633], ["Ga", 0.0, 0.5, 0.2633], ["Ga", 0.25, 0.75, 0.2633], ["Ga", 0.5, 0.0, 0.2633], ["Ga", 0.75, 0.25, 0.2633], ["Ga", 0.5, 0.5, 0.2633], ["Ga", 0.75, 0.75, 0.2633], ["As", 0.125, 0.375, 0.2194], ["As", 0.375, 0.125, 0.2194], ["As", 0.125, 0.875, 0.2194], ["As", 0.375, 0.625, 0.2194], ["As", 0.625, 0.375, 0.2194], ["As", 0.875, 0.125, 0.2194], ["As", 0.625, 0.875, 0.2194], ["As", 0.875, 0.625, 0.2194], ["Ga", 0.0, 0.25, 0.1755], ["Ga", 0.25, 0.0, 0.1755], ["Ga", 0.0, 0.75, 0.1755], ["Ga", 0.25, 0.5, 0.1755], ["Ga", 0.5, 0.25, 0.1755], ["Ga", 0.75, 0.0, 0.1755], ["Ga", 0.5, 0.75, 0.1755], ["Ga", 0.75, 0.5, 0.1755], ["As", 0.125, 0.125, 0.1316], ["As", 0.375, 0.375, 0.1316], ["As", 0.125, 0.625, 0.1316], ["As", 0.375, 0.875, 0.1316], ["As", 0.625, 0.125, 0.1316], ["As", 0.875, 0.375, 0.1316], ["As", 0.625, 0.625, 0.1316], ["As", 0.875, 0.875, 0.1316], ["Ga", 0.9969, 0.0024, 0.0901], ["Ga", 0.2611, 0.2511, 0.0852], ["Ga", 0.9983, 0.5014, 0.0872], ["Ga", 0.2496, 0.753, 0.0872], ["Ga", 0.503, 0.9983, 0.0861], ["Ga", 0.7471, 0.2506, 0.0871], ["Ga", 0.4938, 0.4988, 0.0861], ["Ga", 0.7553, 0.7438, 0.0884], ["As", 0.1367, 0.3928, 0.0439], ["As", 0.3934, 0.1291, 0.0405], ["As", 0.1179, 0.8812, 0.0475], ["As", 0.3696, 0.6284, 0.0401], ["As", 0.6225, 0.3732, 0.0438], ["As", 0.8774, 0.124, 0.0426], ["As", 0.6372, 0.8662, 0.0426], ["As", 0.8713, 0.6218, 0.0415], ["Ga", 0.0299, 0.24, 0.0093], ["Ga", 0.2399, 0.0152, 0.0076], ["Ga", 0.9963, 0.7588, 0.0023], ["Ga", 0.2102, 0.55, 0.9937], ["Ga", 0.5072, 0.2703, 0.9904], ["Ga", 0.7916, 0.9658, 0.0006], ["Ga", 0.5368, 0.7107, 0.0019], ["Ga", 0.7348, 0.5005, 0.9983], ["O", 0.2302, 0.7521, 0.6171], ["Y", 0.2379, 0.9956, 0.7536], ["O", 0.1662, 0.6573, 0.4631], ["O", 0.1603, 0.1826, 0.6047], ["Al", 0.17, 0.2249, 0.7075], ["Al", 0.5076, 0.451, 0.8202], ["O", 0.9069, 0.9594, 0.8755], ["O", 0.302, 0.6464, 0.7616], ["Al", 0.3194, 0.6456, 0.6386], ["Y", 0.1769, 0.1587, 0.5335], ["O", 0.762, 0.0501, 0.5183], ["O", 0.5154, 0.9724, 0.8242], ["O", 0.089, 0.4093, 0.6005], ["O", 0.2467, 0.5201, 0.9388], ["Y", 0.371, 0.8832, 0.5983], ["O", 0.1119, 0.7475, 0.544], ["O", 0.9353, 0.0208, 0.7056], ["Y", 0.8016, 0.8997, 0.7306], ["O", 0.1426, 0.133, 0.9842], ["O", 0.3239, 0.8787, 0.4549], ["O", 0.1027, 0.6656, 0.9745], ["O", 0.3609, 0.7543, 0.528], ["Al", 0.2018, 0.0684, 0.6383], ["Al", 0.531, 0.2953, 0.8861], ["Al", 0.1004, 0.8041, 0.5959], ["O", 0.5345, 0.6944, 0.7328], ["Al", 0.7305, 0.4898, 0.6626], ["O", 0.9794, 0.4839, 0.4902], ["Al", 0.0137, 0.9036, 0.834], ["O", 0.6081, 0.7735, 0.8014], ["O", 0.6081, 0.6702, 0.5472], ["Al", 0.5713, 0.4242, 0.7326], ["O", 0.6977, 0.018, 0.9559], ["Y", 0.1307, 0.6593, 0.9036], ["Y", 0.7079, 0.9252, 0.833], ["O", 0.2888, 0.9135, 0.9701], ["Al", 0.332, 0.3935, 0.9317], ["O", 0.5256, 0.3018, 0.6249], ["O", 0.3195, 0.1724, 0.7369], ["O", 0.1635, 0.06, 0.6909], ["O", 0.1004, 0.9403, 0.6275], ["O", 0.2235, 0.5344, 0.5356], ["O", 0.4066, 0.7358, 0.6756], ["Al", 0.9491, 0.1714, 0.7196], ["O", 0.3006, 0.7768, 0.897], ["Al", 0.2278, 0.3336, 0.6102], ["O", 0.2257, 0.3146, 0.4897], ["O", 0.6942, 0.5033, 0.4853], ["O", 0.5929, 0.5085, 0.7799], ["O", 0.0785, 0.1729, 0.7524], ["O", 0.4618, 0.4253, 0.904], ["O", 0.9399, 0.4565, 0.8939], ["O", 0.0213, 0.2987, 0.9548], ["Al", 0.4813, 0.4542, 0.6188], ["O", 0.5672, 0.2689, 0.7312], ["O", 0.0535, 0.6377, 0.7631], ["Al", 0.4729, 0.0496, 0.8677], ["O", 0.1832, 0.5912, 0.838], ["O", 0.2741, 0.2881, 0.6637], ["Y", 0.0275, 0.562, 0.5613], ["Al", 0.8426, 0.1687, 0.5346], ["O", 0.3159, 0.3082, 0.5636], ["O", 0.5101, 0.784, 0.9495], ["O", 0.7919, 0.216, 0.583], ["O", 0.2895, 0.9851, 0.5432], ["O", 0.3932, 0.3848, 0.7947], ["O", 0.4329, 0.4742, 0.7087], ["Al", 0.3195, 0.4194, 0.5149], ["Al", 0.6793, 0.2417, 0.6195], ["O", 0.5613, 0.1726, 0.5534], ["O", 0.7924, 0.3924, 0.964], ["Al", 0.6486, 0.6496, 0.7661], ["O", 0.3064, 0.0166, 0.8675], ["O", 0.9252, 0.6004, 0.825], ["O", 0.8943, 0.8648, 0.9685], ["O", 0.9928, 0.1818, 0.546], ["Al", 0.8945, 0.3509, 0.9284], ["Al", 0.6593, 0.9563, 0.6413], ["O", 0.1439, 0.9537, 0.8104], ["O", 0.8349, 0.2396, 0.7432], ["O", 0.2499, 0.2736, 0.9106], ["Al", 0.3749, 0.8642, 0.932], ["O", 0.4211, 0.9053, 0.746], ["Y", 0.6305, 0.7062, 0.614], ["Al", 0.2864, 0.435, 0.6903], ["Al", 0.6134, 0.0796, 0.5142], ["Y", 0.5518, 0.6054, 0.9035], ["O", 0.0497, 0.3885, 0.8016], ["O", 0.4228, 0.5474, 0.4952], ["O", 0.9842, 0.7101, 0.6069], ["O", 0.2389, 0.5949, 0.6902], ["O", 0.6037, 0.3402, 0.8412], ["O", 0.7885, 0.7025, 0.7526], ["O", 0.1581, 0.8406, 0.7193], ["Al", 0.4982, 0.8289, 0.7073], ["O", 0.9406, 0.1617, 0.8263], ["O", 0.9258, 0.6992, 0.9036], ["O", 0.7144, 0.8361, 0.9011], ["Al", 0.6104, 0.9028, 0.9325], ["Al", 0.2412, 0.879, 0.8538], ["Y", 0.7012, 0.2101, 0.782], ["O", 0.2123, 0.3673, 0.7326], ["O", 0.8089, 0.2844, 0.4941], ["Al", 0.0547, 0.239, 0.8018], ["Al", 0.4717, 0.8518, 0.7955], ["O", 0.5924, 0.5325, 0.6404], ["O", 0.4886, 0.4572, 0.5646], ["O", 0.3752, 0.3507, 0.9806], ["Al", 0.2931, 0.2924, 0.7742], ["O", 0.4471, 0.5848, 0.8416], ["O", 0.7093, 0.5765, 0.8773], ["Al", 0.3658, 0.9013, 0.5053], ["O", 0.3534, 0.038, 0.64], ["Al", 0.053, 0.9239, 0.6856], ["O", 0.7942, 0.6218, 0.6452], ["Al", 0.834, 0.4372, 0.5017], ["Al", 0.9443, 0.1176, 0.8768], ["Al", 0.9155, 0.6963, 0.7821], ["O", 0.7734, 0.8546, 0.6296], ["O", 0.7791, 0.7423, 0.4876], ["O", 0.7286, 0.0209, 0.7767], ["O", 0.6462, 0.0858, 0.8737], ["O", 0.9092, 0.8454, 0.7993], ["Al", 0.1706, 0.6886, 0.7316], ["O", 0.5517, 0.887, 0.611], ["Y", 0.9602, 0.2681, 0.6156], ["Al", 0.2234, 0.6792, 0.5153], ["O", 0.0993, 0.8231, 0.8689], ["Al", 0.7011, 0.1416, 0.9206], ["O", 0.4572, 0.3303, 0.4989], ["O", 0.4238, 0.1964, 0.8679], ["O", 0.505, 0.971, 0.4973], ["Al", 0.7279, 0.6292, 0.5182], ["O", 0.5866, 0.2386, 0.9362], ["O", 0.4825, 0.9687, 0.9143], ["O", 0.7755, 0.3515, 0.6427], ["Al", 0.8803, 0.7473, 0.6446], ["O", 0.6431, 0.1098, 0.6473], ["O", 0.6207, 0.5958, 0.9737], ["O", 0.2127, 0.2181, 0.8164], ["O", 0.0276, 0.2451, 0.6789], ["O", 0.1318, 0.1151, 0.4624], ["Al", 0.4001, 0.6249, 0.7192], ["O", 0.0938, 0.1275, 0.8916], ["O", 0.6265, 0.9014, 0.6928], ["O", 0.4318, 0.6633, 0.5985], ["Al", 0.4596, 0.6184, 0.5452], ["Al", 0.1322, 0.2052, 0.9359], ["O", 0.6128, 0.1336, 0.4605], ["O", 0.3272, 0.4789, 0.6331], ["Al", 0.8611, 0.577, 0.8758], ["Y", 0.4639, 0.1786, 0.6794], ["O", 0.8327, 0.5374, 0.5454], ["Al", 0.2615, 0.1696, 0.8661], ["Al", 0.0636, 0.5337, 0.8083], ["O", 0.9474, 0.8049, 0.6882], ["O", 0.3384, 0.8008, 0.8184], ["Al", 0.477, 0.298, 0.5532], ["Al", 0.3194, 0.6422, 0.8178], ["O", 0.6951, 0.4921, 0.7138], ["Al", 0.8678, 0.8374, 0.9134], ["O", 0.8454, 0.199, 0.9105]]}, "definitions": "The barrier for holes is the channel's valence edge less the insulator's, and that for electrons is the insulator's conduction edge less the channel's. By our own rule, the glass's valence edge passes over one filled level for every 20 anions, which in oxides usually puts it 0.2 to 0.7 eV under the highest, and with nitrogen can put it further. Its conduction edge passes over up to as many empty levels that are spread over fewer than ten atoms.", "run_times": ["r²SCAN and HSE06 on the channel's crystal in our DFT code (8 atoms): 46 s on 16 vCPUs (Intel Xeon).", "melt, quench and vibrations of the glass with PET-MAD, 6 runs (115 atoms): 1,023 to 2,769 s each on 4 vCPUs (AMD EPYC, Intel Xeon).", "r²SCAN relaxation of the glass in our DFT code, 6 runs (115 atoms): 111 to 410 s each on 16 vCPUs (AMD EPYC, Intel Xeon).", "levels of the glass in our DFT code, once with HSE06 and twice with dielectric-dependent PBE0, 6 runs (115 atoms): 162 to 197 s each on 16 vCPUs (AMD EPYC).", "melt and quench of the insulator on the channel with PET-MAD, 10 runs (250 atoms): 612 to 1,715 s each on 16 vCPUs (AMD EPYC, Intel Xeon).", "r²SCAN relaxation of the stack in our DFT code, 10 runs (250 atoms): 239 to 473 s each on 16 vCPUs (AMD EPYC, Intel Xeon)."]}